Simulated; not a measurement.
{"formula": "Li2HfF6", "space_group": "P-31m", "property": "point defect", "of": {"defect": "Mg on Li's site"}, "method": {"name": "HSE06 supercell at one k-point, with the atoms held where r²SCAN left them after a search in PBEsol, and corrected for its size", "program": "VASP 6.6.1, with our DFT code for the band gap and the permittivities, and pydefect 0.10.1 for the correction"}, "notes": ["Charges from +1 to −1 were calculated, in a supercell of 72 atoms whose images lie 9.9 Å apart. There, at one mean-value k-point, away from Γ, VASP relaxed ten defect structures with PBEsol, and then, with r²SCAN, the best at each charge that the defect held. A relaxation stops, often at its first step in the second functional, once it is predicted to gain under 4 meV more in the first or 8 meV in the second, and that gain is counted. One that runs out of steps may have up to 50 meV left. The size correction (after Kumagai and Oba) uses a static permittivity of 7.9 to 9.8 by axis.", "Only the nearest neighbours are listed, so longer bonds may be left out.", "The remaining notes are on the crystal's structure and ground state.", "The gap of a halide in r²SCAN is typically 25 to 35% too narrow, by our tests."], "caution": "Some of these results are doubtful; see the notes after them.", "structure": {"cell": {"a": 4.942, "c": 4.62}, "sites": [["Li", "2c", "1/3", "2/3", 0], ["Hf", "1b", 0, 0, 0.5], ["F", "6k", 0.3293, 0, 0.2442]], "relaxed_in": "r²SCAN", "starting_structure": "a measured one from the Crystallography Open Database"}, "values": {"host_band_gap_eV": 9.9, "stable_charges": [1, 0], "further_charges_may_be_stable": true, "transition_levels": [{"charges": "+1/0", "above_valence_band_eV": 9.29, "below_conduction_band_eV": 0.61}]}, "ground_state": {"method": "r²SCAN", "program": "our DFT code", "energy_above_hull_meV_per_atom": 0, "magnetic_order": "none"}, "notes_on_the_results": {"notes": ["VASP then ran HSE06 on two of the defect's structures and on the perfect cell, with the atoms held. Those are the states that were stable in r²SCAN or might become so, and the hybrid hasn't tested any other charge. The valence-band top is the perfect cell's highest level, moved by r²SCAN's step from its k-point to the true top, and the gap of 9.9 eV is HSE06's by our DFT code. These values leave out spin–orbit coupling, which narrows the ground state's gap by 0.08 eV.", "As the Fermi level rises through the gap, the defect's charge goes from +1 to 0. (+1/0) lies 9.29 eV above the valence-band top and 0.61 eV below the conduction-band bottom. No negative state was found to be stable in the gap (but no starting structure put a second electron into the first one's distortion).", "Counting from the valence-band top, the study from r²SCAN's energies, in the same gap, has (+1/0) at 7.85 eV. That study's energy at a charge of 0 isn't plain r²SCAN's, whose self-interaction tends to spread a carrier. The trapped electron's energy is taken from its orbital, as calculated in the same structure without that carrier.", "At a charge of +1, it has 6 F at 1.98 Å, where Li had 6 F at 2.00 Å. At a charge of 0, with one unpaired electron and 91% of the atoms' spin on one Hf, it has 6 F at 1.90 to 1.99 Å, where Li had 6 F at 2.00 Å.", "With self-interaction taken out, the study in r²SCAN traps an electron 2.06 eV from the conduction-band bottom, at a charge of 0. Methods can differ by half an eV or more on such a carrier, even on one structure.", "At a charge of −1 the extra electrons spread widely from each of the search's usual starting structures that settled in PBEsol, whose conduction band lies too low. So three distorted starting structures were relaxed again at a k-point where that band lies 0.07 eV higher. None gave a settled structure with those electrons localised in the gap. A DX centre isn't ruled out.", "HSE06 often makes so wide a gap too narrow, by a few tenths of an eV or, in the widest, by over 2 eV, so levels may lie further from one edge or both than is given, and one just inside the true gap may be missed.", "The remaining notes are on the crystal's structure and ground state.", "Learned potentials relaxed some other structures of this formula and put them higher, and DFT didn't calculate them, so one may still be lower."], "on_the_method": {"known_error": "Twenty donors' levels were 0.13 eV from measured ones on average, but the eight deeper than 0.1 eV were 0.3 off and the worst 1.2."}}, "run_times": {"this_property": ["Our DFT code, r²SCAN single point (9 atoms, 5×5×5 k-mesh): 7 s on 4 vCPUs (Intel Xeon).", "Our DFT code, HSE06 single point with band energies (9 atoms, 4×4×4 k-mesh, bands at 2 k-points): 8 s on 16 vCPUs (AMD EPYC).", "Our DFT code, r²SCAN single point with band energies (9 atoms, 252 k-points, bands at 4 k-points): 10 s on 4 vCPUs (Intel Xeon).", "Our DFT code, r²SCAN DFPT Γ-point phonons, permittivity and Born charges with their ground state (9 atoms, 5×5×5 k-mesh, further k-points of its own for the field's response): 13 s on 16 vCPUs (Intel Xeon).", "pydefect, finite-size charge corrections, 16 runs: 2 to 3 s each on 4 vCPUs, summing to 38 s.", "Its runs, timed or not, include those on the perfect crystal, and the semilocal search for the defect's structures."]}}